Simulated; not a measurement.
{"formula": "RbLiZrBr6", "space_group": "P-31c", "property": "relaxed structure and formation energy", "method": {"name": "r²SCAN+rVV10", "program": "dft"}, "notes": ["A learned potential took the relaxation's first steps, and DFT finished it. No distortion of lower symmetry was looked for, except any that an order of spins or orbitals brings, so the crystal may be unstable against one.", "The hull is built from a list of measured and predicted phases of these elements, in the same method. Most of those were relaxed by a learned potential and then loosely by DFT, which in a few left the potential's cell as it was.", "In our tests the cohesive energies of 22 transition metals missed by 0.4 eV per atom on average, and a compound carries its elements' errors in proportion.", "Our list of phases has no other structure of this formula, so none was compared.", "The gap of a halide in r²SCAN+rVV10 is typically 25 to 35% too narrow, by our tests."], "structure": {"cell": {"a": 6.919, "c": 14.867}, "sites": [["Rb", "2b", 0, 0, 0], ["Li", "2c", "1/3", "2/3", 0.25], ["Zr", "2d", "2/3", "1/3", 0.25], ["Br", "12i", 0.0085, 0.3738, 0.6472]], "relaxed_in": "r²SCAN+rVV10", "before_relaxation": {"source": "a calculated one from the Alexandria database", "space_group": "P-31c", "cell": {"a": 7.083, "c": 15.316}, "sites": [["Rb", "2b", 0, 0, 0], ["Li", "2c", "1/3", "2/3", 0.25], ["Zr", "2d", "2/3", "1/3", 0.25], ["Br", "12i", 0.0117, 0.3807, 0.6491]]}}, "values": {"formation_energy_eV_per_atom": -1.722, "energy_above_hull_meV_per_atom": 46, "cohesive_energy_eV_per_atom": 3.65, "band_gap_eV": 3.34, "gap_is_direct": true, "least_direct_gap_eV": 3.34, "density_g_per_cm3": 3.57, "volume_Å3_per_atom": 34.24, "magnetic_order": "none", "dimensions_of_bonding": 3, "is_polar": false, "nearest_neighbours_Å": {"Zr–Br": 2.63, "Li–Br": 2.71, "Rb–Br": 3.37}, "neighbours": {"Rb": "6 Br at 3.37 Å [RbBr₆ octahedron, angles 82 to 98°]", "Li": "6 Br at 2.71 Å [LiBr₆ octahedron, angles 82 to 96°]", "Zr": "6 Br at 2.63 Å [ZrBr₆ octahedron, angles 85 to 96°]", "Br": "1 Zr at 2.63 Å, 1 Li at 2.71 Å and 1 Rb at 3.37 Å"}, "shortest_distances_of_other_pairs_Å": {"Li–Zr": 3.99}, "lowest_mixture_of_other_formulas": [{"formula": "Li2ZrBr6", "space_group": "P-31c", "share_of_atoms": 0.5, "formation_energy_eV_per_atom": -1.675, "structure_is_by_analogy": true}, {"formula": "Rb2ZrBr6", "space_group": "Fm-3m", "share_of_atoms": 0.5, "formation_energy_eV_per_atom": -1.861, "structure_is_by_analogy": true}], "energy_above_that_mixture_meV_per_atom": 46}, "notes_on_the_results": {"notes": ["Through its 6 Br, Li shares edges with 3 Zr. Through its 6 Br, Zr shares edges with 3 Li. That count leaves out Rb.", "The formation energy is relative to bcc Rb, bcc Li, ω-Zr (lower in r²SCAN+rVV10 than its usual form) and solid Br₂.", "No moments survive from a start with parallel spins.", "The band gap is direct, at Γ. The valence bands are as high at M, to within 0.01 eV."], "on_the_method": {"known_error": "On compounds with a large volume per atom in our tests, it missed measured formation enthalpies by 0.06 eV per atom and volumes by 1.7% on average. Its competing phases and elements may have used any of our builds. Put on one zero, their energies agreed within 0.13 meV per atom in nine of ten, but about one magnetic run in fifty ended in another state."}}, "run_times": {"relaxation_and_ground_state": ["The learned potential PET-MAD, first guess at the structure, which DFT may not use (18 atoms): 11 s on 4 vCPUs (Intel Xeon).", "r²SCAN+rVV10 single point, 2 runs (18 atoms): 6 s (32 k-points, spin-polarised) and 24 s (75 k-points) on 16 vCPUs.", "r²SCAN+rVV10 relaxation (18 atoms, 32 k-points, 7 steps): 10 s on 16 vCPUs (Intel Xeon).", "r²SCAN+rVV10 single point with band energies, 2 runs (18 atoms, 32 k-points): 7 s (bands at 11 k-points) and 10 s (bands at 28 k-points) on 16 vCPUs (Intel Xeon).", "Together these used 16 vCPU-minutes."]}}